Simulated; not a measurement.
{"material": "amorphous Si₀.₇La₀.₃O₁.₈₅ on monolayer WS₂", "family": "amorphous insulators on monolayer channels", "design": {"channel": "WS2", "host": "Si", "guest": "La", "share": 0.3, "nitrogen": 0}, "what": "one cell of amorphous Si₀.₇La₀.₃O₁.₈₅", "formula": "La12O74Si28", "method": "Quenched from the melt with the learned potential PET-MAD, which also gave the vibrations, and relaxed with its cell in r²SCAN (our DFT code). The gap with vibrations is from one snapshot, so its difference from the gap at rest is noisy. A gap is at Γ. It passes over one filled level for every 20 anions, and up to as many empty ones that are spread over fewer than ten atoms. The optical permittivity is from r²SCAN in VASP.", "check_against_measurements": {"summary": "This method failed its check, against 20 barriers for holes by photoemission on MoS₂ and WS₂ of one or more layers. A change of insulator was 1.31 eV off (root mean square), where 0.5 was allowed and predicting no change gives 1.28. The values were 1.0 eV off, and the worst, one each of TiO₂ and ZnO, 2.5 eV. Three changes of channel on silica were 0.95 eV off, against 0.57. Six conduction edges by internal photoemission were from 0.4 eV too low to 1.4 eV too high. These figures are from before hydrogen was tethered to the anions in the melt. The channel's gap, which the barrier for electrons subtracts, is unchecked, as are the density, the permittivity and the bonds.", "properties": {}}, "caveats": ["By our own rule, a cell is partly crystallised if its cations' strongest Bragg peak is over half a perfect crystal's. Glassy ones have 0.15 to 0.4 of it, and some lie between.", "The hybrid's gaps of these glasses can miss those of real films by about 2 eV either way. Silica's is 9.9 eV against a measured 8.9 (Afanas'ev and Stesmans, 2000)."], "quench_ps": 13.8, "partly_crystallised": false, "density_g_cm3": 3.656, "optical_permittivity_zz": 2.761, "gap_ev": {"r2scan": 4.993, "hse06": 6.281, "dielectric_dependent_pbe0": 8.118, "dielectric_dependent_pbe0_with_vibrations": 7.824}, "cations": {"La": {"anions_around": 7.083, "median_bond_angstrom": 2.547}, "Si": {"anions_around": 4.0, "median_bond_angstrom": 1.628}}, "largest_force_left_ev_angstrom": 0.056, "structure_from_learned_potential": {"lattice_angstrom": [[11.827, 0.0, 0.0], [0.0, 11.827, 0.0], [0.0, 0.0, 11.827]], "sites_fractional": [["O", 0.5109, 0.9476, 0.5933], ["O", 0.039, 0.2505, 0.6109], ["O", 0.1581, 0.0746, 0.0606], ["Si", 0.3842, 0.2953, 0.3352], ["O", 0.7043, 0.0185, 0.6739], ["Si", 0.664, 0.8978, 0.9217], ["Si", 0.5959, 0.1926, 0.4195], ["O", 0.7448, 0.6219, 0.2639], ["Si", 0.2267, 0.6499, 0.229], ["O", 0.4945, 0.2108, 0.3206], ["O", 0.3963, 0.6968, 0.5523], ["O", 0.9509, 0.4423, 0.6399], ["O", 0.4162, 0.0945, 0.7169], ["O", 0.257, 0.933, 0.2704], ["O", 0.7829, 0.1188, 0.221], ["Si", 0.8787, 0.6034, 0.2469], ["La", 0.2925, 0.4435, 0.7792], ["Si", 0.3499, 0.9365, 0.1688], ["O", 0.8711, 0.0146, 0.3969], ["Si", 0.6398, 0.2639, 0.8907], ["O", 0.8282, 0.4175, 0.9611], ["La", 0.3704, 0.7886, 0.8879], ["La", 0.9328, 0.3103, 0.8215], ["Si", 0.7835, 0.3462, 0.0684], ["O", 0.034, 0.5748, 0.7923], ["O", 0.5044, 0.6503, 0.7566], ["O", 0.6094, 0.3911, 0.8659], ["O", 0.59, 0.7714, 0.4047], ["Si", 0.6634, 0.7238, 0.509], ["O", 0.3895, 0.4624, 0.0326], ["O", 0.0123, 0.1582, 0.2612], ["O", 0.4908, 0.2655, 0.0755], ["La", 0.667, 0.5828, 0.8663], ["O", 0.6749, 0.2987, 0.4187], ["O", 0.2759, 0.2189, 0.3757], ["O", 0.7333, 0.2148, 0.7975], ["Si", 0.2808, 0.1271, 0.0347], ["O", 0.0073, 0.1916, 0.9393], ["La", 0.2807, 0.5341, 0.4658], ["O", 0.5914, 0.94, 0.0288], ["O", 0.8942, 0.2761, 0.1214], ["La", 0.6273, 0.7698, 0.1717], ["O", 0.2375, 0.8857, 0.797], ["O", 0.3255, 0.872, 0.0541], ["O", 0.7311, 0.9098, 0.2471], ["Si", 0.0355, 0.6796, 0.0788], ["Si", 0.4319, 0.5819, 0.0939], ["La", 0.9659, 0.0087, 0.5747], ["La", 0.6283, 0.466, 0.3219], ["O", 0.3135, 0.646, 0.123], ["O", 0.364, 0.0753, 0.134], ["O", 0.0522, 0.7443, 0.9564], ["Si", 0.4518, 0.0724, 0.5901], ["O", 0.2489, 0.2086, 0.5916], ["Si", 0.7733, 0.082, 0.7773], ["Si", 0.1491, 0.2045, 0.6877], ["O", 0.9452, 0.044, 0.0897], ["O", 0.7084, 0.7732, 0.95], ["O", 0.0777, 0.5577, 0.0202], ["O", 0.7546, 0.9979, 0.885], ["O", 0.5756, 0.8928, 0.8082], ["O", 0.601, 0.6049, 0.5514], ["O", 0.0559, 0.3893, 0.4319], ["O", 0.5064, 0.574, 0.2078], ["Si", 0.117, 0.9436, 0.7807], ["La", 0.5805, 0.1087, 0.1297], ["O", 0.503, 0.6567, 0.0044], ["O", 0.1328, 0.0722, 0.7164], ["O", 0.4696, 0.9024, 0.2299], ["O", 0.9805, 0.6525, 0.5828], ["O", 0.4067, 0.4977, 0.6272], ["Si", 0.0386, 0.0713, 0.9886], ["O", 0.8168, 0.5885, 0.741], ["La", 0.4035, 0.8423, 0.4158], ["O", 0.4191, 0.4019, 0.4094], ["Si", 0.0558, 0.3851, 0.5658], ["O", 0.032, 0.8818, 0.696], ["O", 0.2819, 0.7045, 0.3418], ["Si", 0.4792, 0.6142, 0.6271], ["O", 0.7964, 0.7167, 0.4831], ["O", 0.3402, 0.3469, 0.2172], ["O", 0.39, 0.2921, 0.8181], ["O", 0.9194, 0.4775, 0.2221], ["O", 0.9115, 0.683, 0.1345], ["Si", 0.615, 0.9135, 0.6776], ["O", 0.2359, 0.6276, 0.866], ["O", 0.3369, 0.0918, 0.9155], ["Si", 0.4209, 0.1645, 0.8342], ["O", 0.1195, 0.7257, 0.1788], ["Si", 0.7619, 0.0185, 0.3198], ["O", 0.1712, 0.4469, 0.6085], ["O", 0.0517, 0.9722, 0.899], ["O", 0.9541, 0.6448, 0.3552], ["O", 0.9964, 0.8367, 0.4509], ["O", 0.5309, 0.1698, 0.5393], ["Si", 0.379, 0.3366, 0.0858], ["Si", 0.9391, 0.5749, 0.6884], ["Si", 0.2434, 0.132, 0.4767], ["La", 0.0685, 0.3673, 0.2417], ["O", 0.3512, 0.044, 0.4986], ["La", 0.064, 0.9537, 0.2945], ["O", 0.8982, 0.1066, 0.7365], ["O", 0.7086, 0.2376, 0.0107], ["O", 0.1881, 0.526, 0.2707], ["O", 0.6466, 0.07, 0.3792], ["O", 0.1523, 0.2939, 0.7879], ["O", 0.6643, 0.8012, 0.6241], ["Si", 0.1043, 0.6278, 0.8974], ["Si", 0.9091, 0.1503, 0.174], ["O", 0.7003, 0.3962, 0.1611], ["O", 0.5492, 0.1573, 0.8859], ["Si", 0.9334, 0.7175, 0.4695], ["O", 0.1329, 0.058, 0.4549], ["O", 0.2701, 0.2648, 0.0372]]}, "structure_after_r2scan": {"lattice_angstrom": [[11.789, -0.154, -0.108], [-0.154, 11.82, 0.407], [-0.108, 0.407, 11.873]], "sites_fractional": [["O", 0.505, 0.9238, 0.5941], ["O", 0.0524, 0.2688, 0.6265], ["O", 0.1515, 0.1264, 0.0495], ["Si", 0.3737, 0.2763, 0.3309], ["O", 0.6935, 0.0089, 0.67], ["Si", 0.6595, 0.8873, 0.9226], ["Si", 0.5823, 0.1761, 0.4205], ["O", 0.7462, 0.6298, 0.2708], ["Si", 0.2406, 0.65, 0.2206], ["O", 0.4687, 0.1768, 0.3356], ["O", 0.4145, 0.6826, 0.5436], ["O", 0.9648, 0.4567, 0.631], ["O", 0.4412, 0.0535, 0.7351], ["O", 0.254, 0.9511, 0.2775], ["O", 0.7784, 0.1438, 0.2292], ["Si", 0.8788, 0.604, 0.2607], ["La", 0.3326, 0.433, 0.7844], ["Si", 0.3368, 0.9488, 0.1699], ["O", 0.8656, 0.0053, 0.3906], ["Si", 0.6235, 0.2633, 0.89], ["O", 0.8296, 0.4161, 0.92], ["La", 0.3426, 0.7941, 0.9154], ["La", 0.9085, 0.3102, 0.786], ["Si", 0.7856, 0.3578, 0.0376], ["O", 0.0316, 0.5706, 0.7967], ["O", 0.526, 0.6165, 0.745], ["O", 0.5884, 0.3906, 0.8681], ["O", 0.5981, 0.7847, 0.3967], ["Si", 0.6747, 0.7276, 0.4978], ["O", 0.4005, 0.4651, 0.0519], ["O", 0.0054, 0.185, 0.2708], ["O", 0.5204, 0.2883, 0.1355], ["La", 0.6765, 0.5803, 0.8728], ["O", 0.6611, 0.2847, 0.4027], ["O", 0.2647, 0.2213, 0.4], ["O", 0.6973, 0.2091, 0.7892], ["Si", 0.2817, 0.1434, 0.0139], ["O", 0.9728, 0.1949, 0.9228], ["La", 0.3022, 0.5189, 0.4584], ["O", 0.5714, 0.9269, 0.0144], ["O", 0.892, 0.2989, 0.1129], ["La", 0.6289, 0.7713, 0.1728], ["O", 0.2085, 0.8842, 0.8125], ["O", 0.2903, 0.885, 0.0651], ["O", 0.7118, 0.9423, 0.2242], ["Si", 0.0397, 0.6669, 0.0776], ["Si", 0.4406, 0.5889, 0.0916], ["La", 0.9499, 0.0036, 0.5847], ["La", 0.642, 0.4434, 0.2803], ["O", 0.3242, 0.6576, 0.1112], ["O", 0.3611, 0.0836, 0.116], ["O", 0.0598, 0.73, 0.9518], ["Si", 0.4519, 0.05, 0.6012], ["O", 0.2509, 0.1896, 0.6166], ["Si", 0.7505, 0.0833, 0.7693], ["Si", 0.1524, 0.2042, 0.7088], ["O", 0.9463, 0.068, 0.1076], ["O", 0.7189, 0.7747, 0.9735], ["O", 0.0765, 0.5427, 0.0296], ["O", 0.7412, 0.9994, 0.8832], ["O", 0.5857, 0.8586, 0.8051], ["O", 0.6205, 0.6023, 0.5376], ["O", 0.0931, 0.4122, 0.4441], ["O", 0.5158, 0.5865, 0.2062], ["Si", 0.0902, 0.9465, 0.8079], ["La", 0.5772, 0.0901, 0.1252], ["O", 0.5046, 0.6626, 0.9927], ["O", 0.1042, 0.0756, 0.7371], ["O", 0.4617, 0.9128, 0.2208], ["O", 0.9866, 0.6688, 0.5865], ["O", 0.4321, 0.476, 0.6098], ["Si", 0.0266, 0.0917, 0.9935], ["O", 0.8173, 0.5835, 0.7311], ["La", 0.4093, 0.8413, 0.4146], ["O", 0.426, 0.3912, 0.3744], ["Si", 0.0792, 0.4031, 0.5776], ["O", 0.9929, 0.8899, 0.7316], ["O", 0.2968, 0.7029, 0.3304], ["Si", 0.502, 0.5956, 0.6142], ["O", 0.8076, 0.7373, 0.4706], ["O", 0.3136, 0.3046, 0.207], ["O", 0.412, 0.2684, 0.7605], ["O", 0.8984, 0.4702, 0.2703], ["O", 0.9174, 0.6621, 0.135], ["Si", 0.616, 0.8924, 0.6745], ["O", 0.2397, 0.6127, 0.8737], ["O", 0.3143, 0.0917, 0.8966], ["Si", 0.4196, 0.149, 0.8238], ["O", 0.1263, 0.714, 0.1724], ["Si", 0.7545, 0.0275, 0.3167], ["O", 0.1941, 0.4595, 0.6271], ["O", 0.0428, 0.9769, 0.9319], ["O", 0.963, 0.6597, 0.3552], ["O", 0.0124, 0.8486, 0.4521], ["O", 0.5317, 0.1506, 0.5474], ["Si", 0.3987, 0.3342, 0.1002], ["Si", 0.943, 0.5808, 0.6879], ["Si", 0.2377, 0.126, 0.5008], ["La", 0.0661, 0.3834, 0.2551], ["O", 0.3403, 0.0324, 0.519], ["La", 0.0631, 0.9793, 0.3043], ["O", 0.8698, 0.1231, 0.7178], ["O", 0.7063, 0.2433, 0.0044], ["O", 0.2121, 0.5197, 0.2606], ["O", 0.6425, 0.06, 0.3861], ["O", 0.1778, 0.2869, 0.8054], ["O", 0.6765, 0.7959, 0.6147], ["Si", 0.1076, 0.6111, 0.9014], ["Si", 0.9042, 0.1749, 0.1793], ["O", 0.7141, 0.4457, 0.1002], ["O", 0.5268, 0.1599, 0.9167], ["Si", 0.9439, 0.7294, 0.4665], ["O", 0.1198, 0.0623, 0.4759], ["O", 0.3278, 0.2746, 0.9993]]}, "run_times": ["r²SCAN and HSE06 on the channel in our DFT code, 2 runs (3 to 12 atoms): 22 to 28 s each on 16 vCPUs (AMD EPYC, Intel Xeon).", "melt, quench and vibrations of the glass with PET-MAD, 6 runs (114 atoms): 1,766 to 1,977 s each on 4 vCPUs (AMD EPYC).", "r²SCAN relaxation of the glass in our DFT code, 6 runs (114 atoms): 134 to 541 s each on 16 vCPUs (AMD EPYC, Intel Xeon).", "levels of the glass in our DFT code, once with HSE06 and twice with dielectric-dependent PBE0, 6 runs (114 atoms): 305 to 503 s each on 16 vCPUs (AMD EPYC, Intel Xeon).", "melt and quench of the film with PET-MAD, 16 runs (126 atoms): 1,915 to 2,377 s each on 4 vCPUs (AMD EPYC).", "relaxation of the sheet on the film with PET-MAD and D3, 16 runs (162 atoms): 507 to 675 s each on 4 vCPUs (AMD EPYC).", "r²SCAN+rVV10 relaxation of the stack in our DFT code, 16 runs (162 atoms): 67 to 186 s each on 16 vCPUs (AMD EPYC, Intel Xeon)."]}